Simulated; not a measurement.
{"formula": "CsAuPo", "space_group": "Pmma", "property": "effective masses", "method": {"name": "r²SCAN+rVV10 without spin–orbit coupling or phonons, as the bare bands' conductivity masses, averaged over each edge's carriers at 300 K", "program": "The DFT code and BoltzTraP2 26.3.1", "known_error": "Without spin–orbit coupling, masses in compounds of Tl, Pb, Bi, Po or At can be far off, and in our tests on two lead chalcogenides were about four times the measured ones or more."}, "notes": ["A carrier's mass is the harmonic mean over directions.", "The distance to the next band is the least at one k-point, among the states within 0.1 eV of the edge.", "Spin–orbit coupling on its heavy atoms can change the masses markedly.", "Coordinates of k are in the reciprocal axes of the conventional cell.", "The remaining notes are on the crystal's structure and ground state.", "Nearly all the compounds of Po from which the hull is built are copies of like elements' compounds, so a missing competing phase is likelier than usual.", "Without spin–orbit coupling, the gap in r²SCAN+rVV10 of a compound of Pb, Bi or Po can be far wider than the real one, as it is in PbTe and Bi₂Te₃.", "With spin–orbit coupling a gap in r²SCAN+rVV10 is usually too narrow, so it needn't be nearer the real one than the gap without."], "caution": "Some of these results are doubtful; see the notes after them.", "values": {"electron_mass_mₑ": 0.38, "electron_masses_by_direction_mₑ": {"along a": 0.2, "along b": 0.61, "along c": 0.8}, "electron_density_of_states_mass_mₑ": 0.62, "effective_density_of_conduction_states_at_300_K_per_cm3": 1.2e+19, "conduction_bottom_at": "near k = (0, 0, 0.09)", "distance_to_the_next_conduction_band_eV": 0.48, "hole_mass_mₑ": 0.54, "hole_masses_by_direction_mₑ": {"along a": 0.36, "along b": 0.71, "along c": 0.72}, "hole_density_of_states_mass_mₑ": 0.75, "effective_density_of_valence_states_at_300_K_per_cm3": 1.6e+19, "valence_top_at": "Γ", "distance_to_the_next_valence_band_eV": 0.26}, "structure": {"cell": {"a": 5.959, "b": 5.506, "c": 7.372}, "sites": [["Cs", "2e", 0.25, 0, 0.2725], ["Au", "2b", 0, 0.5, 0], ["Po", "2f", 0.25, 0.5, 0.692]], "relaxed_in": "r²SCAN+rVV10", "starting_structure": "a guess, made by putting other elements into another crystal's structure, with its cell estimated from like compounds, by learned potentials and a fit to DFT's volumes"}, "ground_state": {"method": "r²SCAN+rVV10", "program": "dft", "energy_above_hull_meV_per_atom": 0, "magnetic_order": "none"}, "notes_on_the_results": {"notes": ["With spin–orbit coupling the valence top is at the zone-boundary point k = (0, 0, 0.5), so the holes' masses may differ from these."]}, "run_times": {"this_property": ["r²SCAN+rVV10 single point with band energies, 2 runs (6 atoms, 36 k-points): 12 s (bands at 1 k-point) and 23 s (bands at 45 k-points) on 4 vCPUs (Intel Xeon).", "r²SCAN+rVV10 single point with band energies, 5 runs (6 atoms, 36 k-points): from 7 s (bands at 209 k-points) to 37 s (bands at 320 k-points) on 16 vCPUs, summing to 1.8 min.", "BoltzTraP2, band interpolation and Boltzmann transport (6 atoms, 4 bands, 729 irreducible k-points): 16 s on 4 vCPUs (Intel Xeon).", "Together these used 32 vCPU-minutes."]}}